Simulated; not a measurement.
{"material": "Ruddlesden–Popper Sr₂SnO₄, stress-free", "wanted": "its permittivity, soft modes and gap, as a capacitor's dielectric", "series": ["Ruddlesden–Popper Sr₂MO₄, stress-free: M changes", "Ruddlesden–Popper A₂SnO₄, stress-free: A changes", "Ruddlesden–Popper Srₙ₊₁SnₙO₃ₙ₊₁, stress-free: n changes"], "method": "Plane-wave PAW DFT in VASP 6.6.1 (a patched build, r10), at 0 K and without spin, in a neutral periodic cell, Sr₈Sn₄O₁₆. It has a cutoff of 600 eV, mostly the GW potentials, a correction for Pulay stress, and 8 k-points, moved a quarter of a step off Γ. The learned potential PET-MAD searched for distortions from 34 shaken starts, and PBEsol relaxed its lowest 2 minima and went on from the lowest. Each functional relaxed the atoms and the lattice itself, and went on downhill wherever a vibration at Γ was unstable, alone or with a strain, whose stiffness was taken from the learned potential. So only distortions with this cell's period were tried. Force constants are by central differences: along all 81 directions in PBEsol, and along the soft and polar ones (15 in r²SCAN+rVV10 and 13 in the LDA) in the others, with PBEsol's between the rest. Optical permittivities and Born charges are by perturbation theory, which VASP doesn't have for meta-GGAs. So each permittivity that is labelled r²SCAN+rVV10 has that functional's structure and forces, but PBEsol's optical part and Born charges on that structure. For fields of 1 MV/cm, the atoms are relaxed at fixed strain under the field's forces on their zero-field Born charges, with the symmetry that the field leaves. Gaps are on a finer mesh through Γ. A hybrid's is for the r²SCAN+rVV10 structure, as PBEsol's gap there plus the hybrid's change from it on a coarse mesh. The dielectric-dependent hybrid is PBE0 with its share of exact exchange set to 1 over PBEsol's mean optical permittivity there.", "definitions": "Permittivities are relative and at fixed strain, for one domain with classical ions at 0 K, and have no part from moving walls, hopping defects or carriers. a, b and c are the conventional axes of the ideal Ruddlesden–Popper structure, as this cell deforms them. Where it shears them, values along a, b and c are along the three perpendicular directions that lie nearest to them. A mean is a third of the trace. A numerical range is for every force constant being 0.1 eV/Å² stiffer or softer, and a permittivity is given as over a value where a direction that carries a dipole is too flat to resolve. The permittivity between two fields is the change in electric displacement over the change in field, each applied to the relaxed cell. An axis's soft mode is the lowest transverse vibration that gives at least a tenth of the ions' permittivity along it, or else the one that gives most. Where several give about a tenth, a slight change in the forces can change which that is. A negative frequency is an imaginary one. A polar distortion is one that allows a polarisation which the ions on their ideal sites wouldn't, and may be only a dopant's off-centring. Shifts are from the nearest ideal sites, less the anions' mean shift. Their polarisation has no part from the electrons, and includes that of the atoms that move around a dopant or vacancy, which isn't ferroelectricity. Space groups hold within 0.012 Å, and coordinations are Hoppe's effective ones. A cell's framework is the bonds of the cations on Sn's sites, up to 1.3 times each one's mean length. The cell counts as its phase while it keeps most of the ideal framework's bonds, gains few others, and keeps roughly its shape, so it may be tilted, distorted, or rebuilt around a dopant.", "known_errors": ["Against measurements, where the first method is judged by marks that were set beforehand. In these checks alone, a cell with any polar distortion counts as having a 1/ε of 0, since none of the measured crystals is ferroelectric.", "1/ε of zirconates, hafnates, scandates and like perovskites at room temperature, in r²SCAN+rVV10, PBEsol and the LDA: 22 values are off by a mean 10%, 13% and 11%, or with signs −2.5%, −8% and −2.3% (mark 20%). That passes.", "1/ε between undoped oxides or their axes, in r²SCAN+rVV10, PBEsol and the LDA: 20 changes are off by 23%, 24% and 26% of their mean size (mark 50%); the sign is right in 20, 20 and 20 of 20 (mark 80%). That passes. Scored again afterwards, with each polar cell's own permittivity: 20 changes are off by 24%, 26% and 26% of their mean size; the sign is right in 20, 19 and 20 of 20.", "The permittivity in a field has no check against measurements for such oxides.", "Undoped oxides' soft modes at room temperature, in r²SCAN+rVV10, PBEsol and the LDA: 11 values are off by a mean 17%, 27% and 15%, or with signs −14%, −27% and −9% (mark 15%). That misses.", "Undoped oxides' lattice constants at room temperature, in r²SCAN+rVV10, PBEsol and the LDA: 12 values are off by a mean 0.2%, 0.3% and 1.2%, or with signs −0.2%, −0.3% and −1.2% (mark 0.5%). That passes.", "Undoped oxides' optical permittivity, which for the first method is PBEsol's on its structure, in r²SCAN+rVV10, PBEsol and the LDA: 7 values are off by a mean 15%, 16% and 15%, or with signs 15%, 16% and 15% (mark 10%). That misses.", "Undoped oxides' gaps, mostly optical ones, in HSE06, the dielectric-dependent hybrid, r²SCAN+rVV10, PBEsol and the LDA: 18 values are off by a mean 8%, 6%, 29%, 42% and 40%, or with signs −2.6%, 3.0%, −29%, −42% and −40% (mark 10%); 11 changes are off by 38%, 20%, 38%, 48% and 43% of their mean size (mark 50%); the sign is right in 10, 11, 10, 9 and 10 of 11 (mark 80%). That passes.", "A ferroelectric cell's permittivity is that of one frozen domain. So a dopant or strain that makes it more polar can lower it here, and yet raise it at room temperature, by bringing the Curie point nearer. No such permittivity has a check against measurements.", "A finer k-mesh moved a soft mode's force constant by up to 0.1 eV/Å² in rutile, anatase and SrTiO₃, which is about 3% of a permittivity of 100, and 30% of one of 1,000. Equivalent axes can differ by as much. Four cases were repeated whole on finer meshes, which moved their gaps by under 1%.", "In the first 63 repeats in Quantum ESPRESSO, with other potentials, PBEsol's 1/ε differed by a median 3%. Soft crystals differed more: KTaO₃'s permittivity was about 330 here and 2,500 there, and BaO's 109 and 75.", "The learned potential slightly favours polar forms. Of the first 135 cells that were searched again from another seed, two ended lower, by 1 and 4 meV per formula unit. "], "static_permittivity_along_a_b_c": {"r²SCAN+rVV10": [16.3, 16.3, 11.1], "PBEsol": [16.5, 16.5, 11.7], "LDA": [15.5, 15.5, 11.3]}, "mean_static_permittivity": {"r²SCAN+rVV10": 14.6, "PBEsol": 14.9, "LDA": 14.1}, "optical_permittivity_along_a_b_c": {"PBEsol on the r²SCAN+rVV10 structure": [3.98, 3.98, 3.99], "PBEsol": [4.0, 4.0, 3.98], "LDA": [3.96, 3.96, 3.96]}, "along b (the most polarisable axis in PBEsol)": {"static_permittivity's_numerical_range": {"r²SCAN+rVV10": [16.1, 16.6], "PBEsol": [16.2, 16.8], "LDA": [15.3, 15.7]}, "permittivity_between_fields_of_±1_MV_per_cm": {"r²SCAN+rVV10": 16.5, "PBEsol": 16.5, "LDA": 15.6}, "polarisation_gained_in_each_field_uC_per_cm2": {"r²SCAN+rVV10": [1.37, 1.37], "PBEsol": [1.37, 1.37], "LDA": [1.29, 1.29]}, "energy_stored_in_each_field_J_per_cm3": {"r²SCAN+rVV10": [0.69, 0.69], "PBEsol": [0.68, 0.68], "LDA": [0.65, 0.65]}}, "soft_mode_along_a_b_c_per_cm": {"r²SCAN+rVV10": [142, 142, 186], "PBEsol": [142, 142, 176], "LDA": [149, 149, 186]}, "its_share_of_the_ions'_permittivity": {"r²SCAN+rVV10": [0.31, 0.31, 0.43], "PBEsol": [0.25, 0.25, 0.45], "LDA": [0.25, 0.25, 0.42]}, "the_cell's_lowest_and_highest_optical_vibration_per_cm": {"PBEsol": [58, 726]}, "gap_eV": {"r²SCAN+rVV10": 3.64, "PBEsol": 2.92, "LDA": 3.17, "HSE06": 4.65, "dielectric-dependent hybrid": 5.39}, "dielectric-dependent_hybrid's_share_of_exact_exchange": 0.251, "space_group": {"r²SCAN+rVV10": "P4_2/ncm", "PBEsol": "P4_2/ncm", "LDA": "P4_2/ncm"}, "a_b_c_A": {"r²SCAN+rVV10": [4.067, 4.067, 12.485], "PBEsol": [4.094, 4.094, 12.356], "LDA": [4.049, 4.049, 12.251]}, "angles_deg": {"r²SCAN+rVV10": [90.0, 90.0, 90.0], "PBEsol": [90.0, 90.0, 90.0], "LDA": [90.0, 90.0, 90.0]}, "volume_per_formula_unit_A3": {"r²SCAN+rVV10": 103.26, "PBEsol": 103.55, "LDA": 100.4}, "mean_polar_shift_of_Sn_along_a_b_c_A": {"r²SCAN+rVV10": [0.0, 0.0, 0.0], "PBEsol": [0.0, 0.0, 0.0], "LDA": [0.0, 0.0, 0.0]}, "mean_angle_at_the_anions_that_join_octahedra_deg": {"r²SCAN+rVV10": 171.5, "PBEsol": 169.7, "LDA": 169.8}, "what_explains_them_in_r²SCAN+rVV10": {"by_element": {"Sr": {"mean_bond_A": 2.64, "shortest_bond_A": 2.402, "coordination": 7.0, "largest_shift_A": 0.11, "mean_PBEsol_born_charge_along_a_b_c_e": [2.37, 2.37, 2.63]}, "Sn": {"mean_bond_A": 2.049, "shortest_bond_A": 2.034, "coordination": 6.0, "largest_shift_A": 0.0, "mean_PBEsol_born_charge_along_a_b_c_e": [4.28, 4.28, 3.58]}, "O": {"largest_shift_A": 0.31, "mean_PBEsol_born_charge_along_a_b_c_e": [-2.26, -2.26, -2.21]}}, "framework's_bonds": {"ideal": 24, "lost": 0, "new": 0}, "valence_edge": {"over_the_mean_potential_at_the_oxygen_cores_eV": 121.61, "elements'_shares": {"O": 0.96}}, "conduction_edge": {"over_the_mean_potential_at_the_oxygen_cores_eV": 125.25, "elements'_shares": {"O": 0.45, "Sn": 0.36, "Sr": 0.2}}}, "r²SCAN+rVV10_structure": {"cell_A": [[4.067, 4.067, 0.0], [4.067, -4.067, 0.0], [0.0, 0.0, -12.485]], "fractional_positions": {"Sr": "0.9890 0.5110 0.1468; 0.0110 0.4890 0.8532; 0.5110 0.9890 0.1468; 0.4890 0.0110 0.8532; 0.9890 0.9890 0.6468; 0.0110 0.0110 0.3532; 0.5110 0.5110 0.6468; 0.4890 0.4890 0.3532", "Sn": "0.0000 0.5000 0.5000; 0.5000 0.0000 0.5000; 0.0000 0.0000 0.0000; 0.5000 0.5000 0.0000", "O": "0.9645 0.5355 0.6631; 0.0355 0.4645 0.3369; 0.2500 0.2500 0.5243; 0.9645 0.9645 0.1631; 0.0355 0.0355 0.8369; 0.5355 0.9645 0.6631; 0.4645 0.0355 0.3369; 0.2500 0.2500 0.0243; 0.2500 0.7500 0.5000; 0.2500 0.7500 0.0000; 0.7500 0.2500 0.5000; 0.7500 0.7500 0.4757; 0.5355 0.5355 0.1631; 0.4645 0.4645 0.8369; 0.7500 0.7500 0.9757; 0.7500 0.2500 0.0000"}}, "run_times": ["a search with the learned potential PET-MAD, 3 runs (16 to 28 atoms): 47 to 86 s each on 16 vCPUs (AMD EPYC, Intel Xeon).", "PBEsol relaxation in VASP, 7 runs (16 to 28 atoms): 122 to 364 s each on 16 vCPUs (AMD EPYC, Intel Xeon).", "PBEsol forces on displaced atoms in VASP, 5 runs (16 to 28 atoms): 356 to 1,072 s each on 16 vCPUs (AMD EPYC, Intel Xeon).", "r²SCAN+rVV10 relaxation in VASP, 4 runs (16 to 28 atoms): 626 to 1,669 s each on 16 vCPUs (AMD EPYC).", "PBEsol permittivity and Born charges by perturbation theory in VASP, 4 runs (16 to 28 atoms): 752 to 2,949 s each on 16 vCPUs (AMD EPYC).", "r²SCAN+rVV10 forces on displaced atoms in VASP, 7 runs (16 to 28 atoms): 658 to 982 s each on 16 vCPUs (AMD EPYC, Intel Xeon).", "r²SCAN+rVV10 relaxation under constant forces in VASP (28 atoms): 1,379 s on 16 vCPUs (AMD EPYC).", "r²SCAN+rVV10 levels on a fine mesh in VASP (28 atoms): 525 s on 16 vCPUs (AMD EPYC).", "PBEsol relaxation under constant forces in VASP (28 atoms): 219 s on 16 vCPUs (AMD EPYC).", "PBEsol levels on a fine mesh in VASP, 4 runs (16 to 28 atoms): 141 to 354 s each on 16 vCPUs (AMD EPYC, Intel Xeon).", "LDA relaxation in VASP, 3 runs (16 to 28 atoms): 261 to 299 s each on 16 vCPUs (AMD EPYC).", "LDA forces on displaced atoms in VASP, 4 runs (16 to 28 atoms): 158 to 669 s each on 16 vCPUs (AMD EPYC, Intel Xeon).", "LDA permittivity and Born charges by perturbation theory in VASP (28 atoms): 2,580 s on 16 vCPUs (Intel Xeon).", "LDA relaxation under constant forces in VASP (28 atoms): 213 s on 16 vCPUs (AMD EPYC).", "LDA levels on a fine mesh in VASP (28 atoms): 330 s on 16 vCPUs (Intel Xeon).", "HSE06 single point in VASP, 3 runs (16 to 28 atoms): 338 to 1,172 s each on 32 vCPUs (AMD EPYC, Intel Xeon).", "dielectric-dependent hybrid single point in VASP (28 atoms): 1,170 s on 32 vCPUs (AMD EPYC)."]}